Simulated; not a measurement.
{"formula": "CoSn3", "space_group": "Cmce", "property": "magnetic ground state among collinear orders", "method": {"name": "r²SCAN", "program": "dft", "known_error": "On metals of V to Ni other than oxides and halides in our tests, it told rightly whether a magnet has a net moment or is an antiferromagnet in 82 of 96, made strong magnets' net moments 14% too large on average, and gave moments to 13 of 22 that have no magnetic order."}, "notes": ["The moments are spins alone, and a site's is that within a sphere whose radius is about 0.4 of its atom's shortest bond.", "The values with spin–orbit coupling rest on a further run, with no atom moved and the spins started along c. All the others leave it out.", "r²SCAN puts the magnetic metals Cr, Fe and Co too low in energy beside many of their compounds, so one that has been made can seem unstable, most of all where that element is among its competing phases. r²SCAN puts grey tin, the reference for Sn, about 0.1 eV per atom too far below white tin, the metal (against the real difference in Mehl et al., arXiv:2010.07168). So a metal's formation energy can be about 0.1 eV too high for each Sn atom, as our fit to measured intermetallics also finds, with a wide scatter. That changes its energy above the hull only where elemental Sn is a competing phase.", "r²SCAN can give a metal moments that are too large, or that the real one lacks, and can choose the wrong order."], "caution": "Some of these results are doubtful; see the notes after them.", "structure": {"cell": {"a": 17.208, "b": 6.259, "c": 6.277}, "sites": [["Co", "8d", 0.0789, 0, 0], ["Sn", "8f", 0, 0.162, 0.3386], ["Sn", "16g", 0.1652, 0.203, 0.7041]], "relaxed_in": "r²SCAN", "starting_structure": "a calculated one from the Materials Project"}, "values": {"magnetic_order": "antiferromagnetic", "kind_of_order_is_decided_in_this_method": true, "net_moment_μB_per_formula_unit": 0.0, "site_moments_μB": {"Co": [1.02, -1.02]}, "with_spin_orbit": {"sizes_of_spin_moments_μB": {"Co": 1.03}}, "without_it_on_the_same_k_points": {"sizes_of_spin_moments_μB": {"Co": 1.04}}, "list_of_orders": [{"order": "the ground state's order (spins opposed in all of the Co–Co pairs at 2.72 Å)", "energy_meV_per_magnetic_atom": -41}, {"order": "no moments", "energy_meV_per_magnetic_atom": 0}]}, "ground_state": {"method": "r²SCAN", "program": "dft", "energy_above_hull_meV_per_atom": 91}, "notes_on_the_results": {"notes": ["By their coarse meshes of k-points, the list's energies can be several meV off.", "An estimate puts this formula's other structure higher. It rests on a stored DFT result in the DFT code's r²SCAN.", "Spins are opposed in all of the Co–Co pairs at 2.72 Å. The spins form (101) layers 0.9 to 2.0 Å apart, two up and two down.", "This is the lowest state found from 22 collinear starts. The list's distances and energies, per Co, are from rougher runs with fewer k-points, on one structure close to the final one. With the two compared states relaxed and with the full k-points, this state lies 28 meV per Co below the state without moments."]}}